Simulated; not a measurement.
{"material": "Hf0.5Zr0.5O2 with Y on 6.25% of the cation sites, compensating vacancies on 1.56% of the O sites and uncompensated vacancies on 3.12% of the O sites, stress-free", "series": ["Hf0.5Zr0.5O2 with 2 Y on cation sites, 1 anion vacancy and n uncompensated anion vacancies, in a cell of 32 formula units, stress-free: the number n changes", "Hf0.5Zr0.5O2 with 2 X on cation sites, 1 anion vacancy and 2 uncompensated anion vacancies, in a cell of 32 formula units, stress-free: the element X changes", "Fluorite oxides with 2 Y on cation sites, 1 anion vacancy and 2 uncompensated anion vacancies, in a cell of 32 formula units, stress-free: the host changes"], "method": "Plane-wave PAW DFT in our DFT code, with static nuclei, in a neutral periodic cell of 32 formula units, Hf15Zr15Y2O61. Structures were searched with the learned potential PET-MAD, which also proposed the steps, and relaxed on r²SCAN+rVV10's forces at the k-point (¼, ¼, ¼). Values in r²SCAN, PBEsol and LDA are each relaxed again in that functional, on its own lattice, and HSE06's are single points on the r²SCAN+rVV10 structures. Energies, gaps and charges are taken on four k-points that include Γ, after a search for lower electronic states, which also tries spin in the main method and r²SCAN, and in the others if the gap is narrow. A gap is between the last filled and the first empty level there, a defect's included. The smooth cutoff is centred at 570 eV, or 510 eV in HSE06. The cell's edges are free and its angles held, but for the monoclinic phase's own. The polar phase's long axis is a, its polar and spacer layers alternate along b, and its polar axis is c. Space groups are those of the pure oxides. Each phase was tested for a plateau by relaxing its atoms further, towards 0.001 eV/Å, and then its cell if they moved, and any fall of over 0.5 meV per formula unit was kept. The cations are in one fixed quasi-random arrangement. Coordinations are Hoppe's effective ones, with their weighted bond lengths. PET-MAD tried each compensating vacancy or guest anion on each site in turn, separately in each stress-free phase. Uncompensated vacancies were put in one at a time, and r²SCAN+rVV10 tried each on every distinct site of each stress-free phase. The search for the tetragonal phase leans against forms in which Hf and Zr lose their eighth bond, and of two searches for a sevenfold phase, one that keeps it whole is preferred to one that half collapses. Two cells' levels are lined up by the mean electrostatic potential at their O atoms. There is no vibrational, surface or interface energy.", "known_errors": ["The checks against measurements give mean differences, for r²SCAN+rVV10 unless another method is named. Our marks were set beforehand. A value's is in brackets, and changes between compositions or stresses have to be within 50% of their size, with 80% going the right way.", "The polar phase's lattice constants, against measured ones of HfO2 with Ce, Y or Zr and of ZrO2: 0.6% off on 16 values (mark 1%). This met our marks.", "The HSE06 gap, against a film of Hf0.5Zr0.5O2: 6% too high on 1 value (mark 10%). This met our marks.", "The tetragonal phase's energy over the monoclinic's at 0 K, against the heats of that change in hot HfO2 and ZrO2: 28% too high on 2 values (mark 30%); the change is 98% off. This missed our marks.", "Whether the dopants with which one lab found a high remanent polarisation (Y, La, Sr, Ba, Nd, Sm and Er) favour polar over monoclinic HfO2, at 6.25%, more than those with a low one (Al, Ga, In, Mg, Co and Ni): 42 of 42 pairs go the right way. This met our marks. The order within either group wasn't tested.", "Which way HfO2's phases move with more Y, Sr, Ba, Mg or Ce, against experiment: 5 of 6 go the right way. This met our marks. The wrong one is Mg's.", "Other dopants weren't checked, nor the effects of vacancies or strain.", "VASP's r²SCAN+rVV10 differs by 6% on 23 energies (of 36 meV per formula unit on average).", "In undoped crystals, on 33 energies (of 47 meV per formula unit on average), the differences from the RPA are 6% for r²SCAN+rVV10, 33% for r²SCAN, 13% for PBEsol, 35% for LDA and 50% for HSE06.", "A doped cell's stress-free phases are searched twice, the second time harder. So a lower form may remain.", "Another quasi-random arrangement of the dopants changed 84 energies between phases by 24% on average, and 28 meV per formula unit at most."], "doubts": ["Some of these results are doubtful; see the notes after them."], "energy_over_the_polar_phase_meV_per_formula_unit": {"monoclinic (P2₁/c)": {"r²SCAN+rVV10": -19.0, "r²SCAN": -34.7, "PBEsol": -34.0, "LDA": -22.1, "HSE06": -45.7, "methods_agree_on_the_sign": "yes"}, "antipolar orthorhombic (Pbca)": {"r²SCAN+rVV10": -13.5, "r²SCAN": -9.0, "PBEsol": -10.2, "LDA": -12.5, "HSE06": -5.4, "methods_agree_on_the_sign": "yes"}, "tetragonal (P4₂/nmc)": {"r²SCAN+rVV10": 4.1, "r²SCAN": 9.2, "PBEsol": 3.9, "LDA": -10.7, "HSE06": 6.6, "methods_agree_on_the_sign": "no"}}, "lowest_of_these": {"r²SCAN+rVV10": "monoclinic", "r²SCAN": "monoclinic", "PBEsol": "monoclinic", "LDA": "monoclinic", "HSE06": "monoclinic"}, "changes": {"from": "Hf0.5Zr0.5O2 with Y on 6.25% of the cation sites and compensating vacancies on 1.56% of the O sites, stress-free", "the monoclinic (P2₁/c) phase's energy over the polar phase's, in meV per formula unit": {"r²SCAN+rVV10": 9.1, "r²SCAN": 11.2, "PBEsol": 12.0, "LDA": 10.2, "HSE06": 13.5, "methods_agree_on_the_sign": "yes"}, "the antipolar orthorhombic (Pbca) phase's energy over the polar phase's, in meV per formula unit": {"r²SCAN+rVV10": -0.9, "r²SCAN": 0.2, "PBEsol": -0.2, "LDA": -0.7, "HSE06": 1.1, "methods_agree_on_the_sign": "too close to tell"}, "the tetragonal (P4₂/nmc) phase's energy over the polar phase's, in meV per formula unit": {"r²SCAN+rVV10": -15.2, "r²SCAN": -15.7, "PBEsol": -14.2, "LDA": -12.3, "HSE06": -16.1, "methods_agree_on_the_sign": "yes"}, "the polar phase's gap, in eV": {"r²SCAN+rVV10": -2.42, "r²SCAN": -2.45, "PBEsol": -2.32, "LDA": -2.34, "HSE06": -3.0, "methods_agree_on_the_sign": "yes"}, "the polar phase's last filled and first empty levels, in eV": {"HSE06": [2.93, -0.06]}}, "phases": {"polar orthorhombic (Pca2₁)": {"search": "The last vacancy had 62 distinct sites, and r²SCAN+rVV10 refined 6.", "r²SCAN+rVV10": {"a_b_c_A": [5.26, 5.053, 5.077], "volume_per_cation_site_A3": 33.74, "by_element": {"Y": {"coordination": 6.3, "bond_A": 2.255, "bader_charge_e": 2.23}, "Hf": {"coordination": 6.5, "bond_A": 2.128, "bader_charge_e": 2.66}, "Zr": {"coordination": 6.3, "bond_A": 2.138, "bader_charge_e": 2.59}, "O": {"coordination": 3.4, "bond_A": 2.137, "bader_charge_e": -1.36}}, "mean_anion_shifts_from_fluorite_A": {"tetragonal_along_a": 0.355, "polar_along_c": 0.275, "antipolar_along_c": 0.275}, "rms_shift_from_the_pure_phase_A": 0.09}, "r²SCAN": {"a_b_c_A": [5.276, 5.065, 5.092]}, "PBEsol": {"a_b_c_A": [5.251, 5.047, 5.069]}, "LDA": {"a_b_c_A": [5.206, 5.009, 5.026]}, "gap_eV": {"r²SCAN+rVV10": 1.37, "r²SCAN": 1.42, "PBEsol": 1.07, "LDA": 1.01, "HSE06": 1.9}, "lowest_sites_found": [{"what": "anion vacancy", "bonded_sites": ["Hf", "Zr", "Zr", "Zr"], "nearest_dopant_A": 4.0, "nearest_vacancy_A": 3.9}, {"what": "anion vacancy", "bonded_sites": ["Hf", "Y", "Zr"], "nearest_dopant_A": 2.0, "nearest_vacancy_A": 3.9}, {"what": "anion vacancy", "bonded_sites": ["Hf", "Hf", "Zr", "Zr"], "nearest_dopant_A": 5.6, "nearest_vacancy_A": 4.2}]}, "monoclinic (P2₁/c)": {"search": "The last vacancy had 62 distinct sites, and r²SCAN+rVV10 refined 6.", "r²SCAN+rVV10": {"a_b_c_A": [5.29, 5.137, 5.21], "angles_deg": [90.0, 90.0, 99.0], "volume_per_cation_site_A3": 34.96, "by_element": {"Y": {"coordination": 6.7, "bond_A": 2.266, "bader_charge_e": 2.24}, "Hf": {"coordination": 6.3, "bond_A": 2.118, "bader_charge_e": 2.62}, "Zr": {"coordination": 6.4, "bond_A": 2.137, "bader_charge_e": 2.61}, "O": {"coordination": 3.4, "bond_A": 2.135, "bader_charge_e": -1.36}}}, "r²SCAN": {"a_b_c_A": [5.326, 5.16, 5.207], "angles_deg": [90.0, 90.0, 99.2]}, "PBEsol": {"a_b_c_A": [5.291, 5.136, 5.2], "angles_deg": [90.0, 90.0, 99.4]}, "LDA": {"a_b_c_A": [5.238, 5.093, 5.166], "angles_deg": [90.0, 90.0, 99.3]}, "gap_eV": {"r²SCAN+rVV10": 0.97, "r²SCAN": 0.94, "PBEsol": 0.6, "LDA": 0.53, "HSE06": 1.36}, "last_filled_and_first_empty_levels'_shifts_from_the_polar_phase_eV": {"HSE06": [0.59, 0.05]}, "lowest_sites_found": [{"what": "anion vacancy", "bonded_sites": ["Hf", "Hf", "Zr", "Zr"], "nearest_dopant_A": 4.5, "nearest_vacancy_A": 3.6}, {"what": "anion vacancy", "bonded_sites": ["Hf", "Hf", "Zr"], "nearest_dopant_A": 3.6, "nearest_vacancy_A": 2.8}, {"what": "anion vacancy", "bonded_sites": ["Hf", "Hf", "Zr"], "nearest_dopant_A": 4.2, "nearest_vacancy_A": 2.8}]}, "antipolar orthorhombic (Pbca)": {"search": "The last vacancy had 62 distinct sites, and r²SCAN+rVV10 refined 6.", "r²SCAN+rVV10": {"a_b_c_A": [5.251, 5.034, 5.07], "volume_per_cation_site_A3": 33.5, "by_element": {"Y": {"coordination": 5.9, "bond_A": 2.25, "bader_charge_e": 2.19}, "Hf": {"coordination": 6.6, "bond_A": 2.13, "bader_charge_e": 2.67}, "Zr": {"coordination": 6.4, "bond_A": 2.141, "bader_charge_e": 2.58}, "O": {"coordination": 3.4, "bond_A": 2.139, "bader_charge_e": -1.36}}}, "r²SCAN": {"a_b_c_A": [5.26, 5.049, 5.087]}, "PBEsol": {"a_b_c_A": [5.242, 5.028, 5.062]}, "LDA": {"a_b_c_A": [5.202, 4.989, 5.018]}, "gap_eV": {"r²SCAN+rVV10": 0.9, "r²SCAN": 0.92, "PBEsol": 0.72, "LDA": 0.7, "HSE06": 1.31}, "last_filled_and_first_empty_levels'_shifts_from_the_polar_phase_eV": {"HSE06": [0.26, -0.32]}, "lowest_sites_found": [{"what": "anion vacancy", "bonded_sites": ["Hf", "Y", "Zr", "Zr"], "nearest_dopant_A": 2.2, "nearest_vacancy_A": 3.7}, {"what": "anion vacancy", "bonded_sites": ["Hf", "Zr", "Zr", "Zr"], "nearest_dopant_A": 4.1, "nearest_vacancy_A": 2.5}, {"what": "anion vacancy", "bonded_sites": ["Hf", "Y", "Zr"], "nearest_dopant_A": 2.0, "nearest_vacancy_A": 2.5}]}, "tetragonal (P4₂/nmc)": {"search": "The last vacancy had 62 distinct sites, and r²SCAN+rVV10 refined 6.", "r²SCAN+rVV10": {"a_b_c_A": [5.16, 5.079, 5.082], "volume_per_cation_site_A3": 33.3, "by_element": {"Y": {"coordination": 7.7, "bond_A": 2.318, "bader_charge_e": 2.26}, "Hf": {"coordination": 6.5, "bond_A": 2.138, "bader_charge_e": 2.66}, "Zr": {"coordination": 6.6, "bond_A": 2.155, "bader_charge_e": 2.61}, "O": {"coordination": 3.4, "bond_A": 2.155, "bader_charge_e": -1.37}}, "rms_shift_from_the_pure_phase_A": 0.18, "share_of_Hf_and_Zr_with_eight_bonds_of_those_that_vacancies_allow": 1}, "r²SCAN": {"a_b_c_A": [5.183, 5.091, 5.094]}, "PBEsol": {"a_b_c_A": [5.147, 5.072, 5.074]}, "LDA": {"a_b_c_A": [5.088, 5.03, 5.034]}, "gap_eV": {"r²SCAN+rVV10": 1.26, "r²SCAN": 1.25, "PBEsol": 0.94, "LDA": 0.94, "HSE06": 1.9}, "last_filled_and_first_empty_levels'_shifts_from_the_polar_phase_eV": {"HSE06": [0.47, 0.47]}, "lowest_sites_found": [{"what": "anion vacancy", "bonded_sites": ["Zr", "Zr", "Zr", "Zr"], "nearest_dopant_A": 4.1, "nearest_vacancy_A": 3.3}, {"what": "anion vacancy", "bonded_sites": ["Hf", "Hf", "Zr", "Zr"], "nearest_dopant_A": 4.0, "nearest_vacancy_A": 3.3}, {"what": "anion vacancy", "bonded_sites": ["Hf", "Hf", "Zr", "Zr"], "nearest_dopant_A": 4.1, "nearest_vacancy_A": 3.6}]}, "non-polar orthorhombic (Pbcn)": {"not_found": "The Pbcn phase wasn't found with fewer vacancies, so there was no cell to put these in."}}, "r²SCAN+rVV10_structure_of_the_polar_phase": {"cell_A": [[10.521, 0.0, 0.0], [0.0, 10.107, 0.0], [0.0, 0.0, 10.153]], "fractional_positions": {"Y": "0.0122 0.0060 0.0022; 0.2348 0.5112 0.2548", "Hf": "0.0155 0.0097 0.5009; 0.9814 0.2415 0.7510; 0.0150 0.5101 0.5024; 0.9842 0.7401 0.2495; 0.2633 0.2418 0.5026; 0.2658 0.7440 0.5016; 0.5033 0.2335 0.2637; 0.4844 0.2445 0.7501; 0.5147 0.5088 0.9964; 0.5123 0.5115 0.4959; 0.4833 0.7409 0.2488; 0.7314 0.0090 0.7500; 0.7648 0.2431 0.0012; 0.7679 0.2437 0.5030; 0.7676 0.7386 0.9969", "Zr": "0.9838 0.2443 0.2499; 0.0157 0.5090 0.9983; 0.9828 0.7421 0.7491; 0.2331 0.0101 0.2525; 0.2345 0.0097 0.7482; 0.2630 0.2332 0.9828; 0.2332 0.5088 0.7489; 0.2645 0.7418 0.9976; 0.5182 0.0041 0.0077; 0.5145 0.0066 0.5003; 0.4844 0.7420 0.7480; 0.7403 0.0070 0.2516; 0.7319 0.5097 0.2473; 0.7325 0.5092 0.7475; 0.7657 0.7444 0.4992", "O": "0.1424 0.1499 0.1295; 0.1150 0.1466 0.3774; 0.1312 0.1467 0.6233; 0.1193 0.1502 0.8682; 0.0677 0.4054 0.1747; 0.1753 0.4056 0.4417; 0.0617 0.4124 0.6853; 0.1864 0.4137 0.9343; 0.1272 0.6546 0.1224; 0.1144 0.6478 0.3785; 0.1340 0.6445 0.6240; 0.1168 0.6435 0.8724; 0.0703 0.9109 0.1981; 0.1869 0.9160 0.4384; 0.0640 0.9124 0.6802; 0.1924 0.9102 0.9250; 0.3882 0.1356 0.1214; 0.3730 0.1109 0.3759; 0.3844 0.1070 0.6332; 0.4179 0.3514 0.4088; 0.3163 0.3405 0.6765; 0.4273 0.3395 0.9266; 0.3864 0.6088 0.1216; 0.3712 0.6157 0.3791; 0.3828 0.6051 0.6238; 0.3678 0.6065 0.8737; 0.3237 0.8492 0.1740; 0.4328 0.8431 0.4263; 0.3177 0.8398 0.6773; 0.4354 0.8449 0.9252; 0.6393 0.1452 0.1342; 0.6338 0.1460 0.6214; 0.6046 0.1401 0.8770; 0.5537 0.4064 0.1728; 0.6682 0.3954 0.4174; 0.5633 0.4088 0.6717; 0.6770 0.4054 0.9245; 0.6321 0.6427 0.1233; 0.6159 0.6439 0.3741; 0.6316 0.6425 0.6213; 0.6170 0.6444 0.8740; 0.5693 0.9097 0.1836; 0.6833 0.9158 0.4322; 0.5678 0.9098 0.6809; 0.6857 0.9109 0.9321; 0.8807 0.1145 0.1307; 0.8617 0.1100 0.3795; 0.8835 0.1058 0.6260; 0.8557 0.1135 0.8715; 0.8138 0.3462 0.1751; 0.9270 0.3464 0.4287; 0.8152 0.3418 0.6770; 0.9319 0.3387 0.9303; 0.8817 0.6056 0.1240; 0.8643 0.6063 0.3740; 0.8815 0.6074 0.6232; 0.8639 0.5988 0.8733; 0.8196 0.8399 0.1751; 0.9319 0.8430 0.4293; 0.8140 0.8420 0.6793; 0.9301 0.8274 0.9252"}}, "notes_on_the_results": {"doubts": ["The search for electronic states lowered the monoclinic phase by 0.06 eV a cell in r²SCAN+rVV10, 0.04 eV a cell in r²SCAN and 0.03 eV a cell in HSE06. The lower energy is used, but the atoms weren't relaxed again in that state.", "In the monoclinic phase our DFT code warned of no_initial_moments."]}, "run_times": ["one phase's search with PET-MAD, and its r²SCAN+rVV10 relaxations in our DFT code, 5 runs (95 atoms): 742 to 1,811 s each on 4 vCPUs (AMD EPYC).", "one phase's search with PET-MAD, and its r²SCAN+rVV10 relaxations in our DFT code, 5 runs (95 atoms): 990 to 2,363 s each on 8 vCPUs (AMD EPYC).", "r²SCAN+rVV10 single points in our DFT code with a vacancy on each distinct site, and relaxations with steps from PET-MAD, 8 runs (93 to 94 atoms): 2,060 to 2,780 s each on 8 vCPUs (AMD EPYC).", "tighter r²SCAN+rVV10 relaxations of the phases in our DFT code, 4 runs (93 atoms): 121 to 336 s each on 8 vCPUs (Intel Xeon).", "r²SCAN+rVV10 single points in our DFT code, with a search for lower electronic states and Bader charges (93 atoms): 2,183 s on 16 vCPUs (AMD EPYC).", "the phases, bands and saddle relaxed again in r²SCAN, in our DFT code, with steps from PET-MAD (93 atoms): 22,328 s on 8 vCPUs (Intel Xeon).", "tighter r²SCAN relaxations of the phases in our DFT code (93 atoms): 407 s on 8 vCPUs (Intel Xeon).", "r²SCAN single points in our DFT code, with a search for lower electronic states (93 atoms): 3,872 s on 8 vCPUs (Intel Xeon).", "the phases, bands and saddle relaxed again in PBEsol, in our DFT code, with steps from PET-MAD (93 atoms): 3,053 s on 8 vCPUs (AMD EPYC).", "tighter PBEsol relaxations of the phases in our DFT code (93 atoms): 609 s on 8 vCPUs (Intel Xeon).", "PBEsol single points in our DFT code, with a search for lower electronic states (93 atoms): 335 s on 16 vCPUs (AMD EPYC).", "the phases, bands and saddle relaxed again in LDA, in our DFT code, with steps from PET-MAD (93 atoms): 3,674 s on 8 vCPUs (AMD EPYC).", "tighter LDA relaxations of the phases in our DFT code (93 atoms): 272 s on 8 vCPUs (Intel Xeon).", "LDA single points in our DFT code, with a search for lower electronic states (93 atoms): 403 s on 16 vCPUs (AMD EPYC).", "HSE06 single points in our DFT code, with a search for lower electronic states (93 atoms): 293 s on one H200."]}